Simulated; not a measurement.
{"material": "Pnma PtSi(011) on P4₂/mnm CrO₂(100)", "family": "joints between two conductors", "design": {"substrate": "CrO2", "film": "PtSi", "fit": 1}, "method": "One abrupt interface between two stoichiometric slabs in vacuum, at 0 K, with the film strained to the substrate. Indices are on the axes of each space group's standard setting. Each crystal was relaxed beforehand in r²SCAN+rVV10 in VASP. The learned potential PET-MAD ranked its faces and endings, and with D3 chose the arrangement, and but for magnetic metals and some other magnets set the film's thinning and inner displacements and each slab's far face, which DFT holds as they are. r²SCAN+rVV10 in our DFT code (PAW, 480 eV, dipole correction) relaxed up to 6 Å on each side of the interface, and the same atoms of each slab alone, for up to three pairs of endings. The values are those of the pair with the highest work of separation less the cost of its two cuts, which is the potential's less what the bare slabs gain in DFT.", "check_against_measurements": {"summary": "The works were compared with published values for 30 pairs. The 6 pairs of solid elements, whose values rest on estimated surface energies, were 0.27 J/m² off (root mean square), but the 24 of a metal on a carbide, nitride or boride, mostly measured as liquid drops and then raised by 28% (the median by which the solid metals' calculated surface energies exceed their liquids' measured surface tensions), were 1.3 J/m² too high on average, and their differences hardly beat predicting none (1.15 against 1.26 J/m²). The work functions of 41 faces, nearly all of elements, were 0.31 eV off, and 0.11 eV too low on average. Works between other compounds, and the distance, are unchecked. About a fifth of the library was added after this comparison: most of its magnets, ordered alloys and semimetals, every crystal of over 24 atoms, and those with Pr, Nd or a noble gas.", "properties": {"work of separation": {"bar": "missed, with an error in a change of 1.18 J/m², against a bar of 0.45 and 1.44 for predicting no change", "least_change_taken_as_resolved": "1.45 J/m²"}, "contact potential": {"bar": "missed, with an error in a change of 0.41 eV, against a bar of 0.30 and 0.82 for predicting no change", "least_change_taken_as_resolved": "0.45 eV"}}}, "warnings": ["r²SCAN often makes a magnetic metal's moments too large, as it may CrO₂'s.", "Nothing tests how far the two crystals would react in time, or whether this interface could be grown. Other faces, endings or oxygen contents can give very different values."], "substrate": {"formula": "CrO2", "space_group": "P4_2/mnm", "lattice_lengths_A": [4.406, 4.406, 2.914], "face": "(100)", "cells_in_the_ending": 1, "outer_planes_before_relaxing": "O, Cr at 0.9 Å, O at 1.7 Å, O at 2.2 Å", "on_the_relaxed_bare_face": "each element's outermost atom lies at a depth of 0.0 Å for O and 0.9 Å for Cr", "bare_work_function_eV": 6.48}, "film": {"formula": "PtSi", "space_group": "Pnma", "lattice_lengths_A": [5.611, 3.606, 5.932], "face": "(011)", "cells_in_the_ending": 1, "outer_planes_before_relaxing": "Si₂, Pt₂ at 0.9 Å, Pt₂ at 1.2 Å, Si₂ at 2.1 Å", "on_the_relaxed_bare_face": "each element's outermost atom lies at a depth of 0.0 Å for Si and 1.0 Å for Pt", "note": "The lattice lengths are the unstrained crystal's, and the bare levels the strained film's.", "bare_work_function_eV": 4.99}, "fit": "2 cells of PtSi(011) on 6 of CrO₂(100), with [100] along [001], in 77.0 Å² and 172 atoms; the film is strained by +3.9% and −4.8% in the plane and +0.5% along its normal", "values": {"work_of_separation_J_per_m2": 2.22, "shortest_distance_across_A": 1.62, "contact_potential_eV": -1.49}, "standard_errors": {}, "definitions": {"work_of_separation_J_per_m2": "The energy to part the interface into two relaxed slabs, with the film still strained.", "shortest_distance_across_A": "The shortest distance between an atom of the substrate and one of the film.", "contact_potential_eV": "The film's work function less the substrate's, on the bare faces that join."}, "search": ["the learned potential PET-MAD, with D3's dispersion, relaxed 32 placings, and has a work of separation of 1.43 J/m² for this one", "CrO₂ ends, before relaxing and in one cell of its face, in O, Cr at 0.9 Å, O at 1.7 Å, O at 2.2 Å", "PtSi ends, before relaxing and in one cell of its face, in Si₂, Pt₂ at 0.9 Å, Pt₂ at 1.2 Å, Si₂ at 2.1 Å", "the potential has no spin, and was given V in place of Cr", "in the search, magnetic CrO₂ kept its bulk's structure throughout"], "other_endings": [], "bonding": "shortest distance across 1.62 Å (Si–O, the film's atom first); contacts within 1.17 times their covalent radii and 0.7 Å of both atoms' shortest: Si–O 3.9 per nm² at 1.62 Å", "magnetism": ["bulk CrO₂ is ferromagnetic, with 2.3 µB on Cr and 2.0 µB for each formula unit, which came lowest from 7 collinear starts in VASP's r²SCAN before it was relaxed, by 91 meV for each magnetic atom; longer and non-collinear orders weren't tried, and the real crystal's may differ", "in our DFT code's spheres, which differ from VASP's, its magnetic atoms nearest the interface have 1.7 to 2.0 µB on Cr, against 1.6 µB on Cr at the bare face; inside the slab they have 1.8 to 1.9 µB on Cr", "with spins started as in the bulk, the joined cell has 75.7 µB, and its parts 72.0"], "moments_of_the_structures_atoms_bohr_magnetons": [-0.29, 1.94, -0.09, -0.1, 1.85, -0.12, -0.11, 1.85, -0.11, -0.11, 1.84, -0.1, -0.08, 1.84, -0.04, -0.02, 1.76, -0.07, -0.29, 1.94, -0.09, -0.1, 1.85, -0.12, -0.11, 1.86, -0.11, -0.1, 1.84, -0.11, -0.09, 1.85, -0.07, -0.02, 1.68, -0.09, -0.29, 1.94, -0.09, -0.1, 1.85, -0.12, -0.12, 1.87, -0.1, -0.1, 1.88, -0.11, -0.09, 2.0, -0.08, -0.03, 1.68, -0.09, -0.29, 1.94, -0.09, -0.1, 1.85, -0.12, -0.11, 1.85, -0.11, -0.1, 1.83, -0.09, -0.09, 1.97, -0.09, -0.09, 1.76, 0.02, -0.3, 1.94, -0.09, -0.1, 1.85, -0.12, -0.11, 1.86, -0.11, -0.09, 1.85, -0.1, -0.08, 2.01, -0.1, -0.08, 1.89, 0.01, -0.29, 1.94, -0.09, -0.1, 1.85, -0.12, -0.11, 1.86, -0.1, -0.09, 1.87, -0.09, -0.09, 2.09, -0.07, -0.08, 2.02, 0.02, -0.0, 0.0, -0.0, 0.0, 0.0, 0.0, -0.0, 0.0, -0.0, 0.0, -0.0, -0.0, -0.0, 0.0, 0.0, -0.0, 0.0, -0.0, -0.0, -0.0, -0.0, -0.0, 0.0, 0.0, -0.0, -0.0, -0.0, -0.01, 0.0, 0.0, -0.03, 0.0, 0.0, -0.0, 0.0, 0.0, -0.0, 0.0, -0.0, 0.0, 0.0, -0.0, 0.0, -0.0, -0.0, -0.0, 0.0, 0.0, -0.0, -0.0, 0.0, 0.0, 0.0, -0.0, -0.0, 0.0, -0.0, 0.0, -0.0, 0.0, 0.0, -0.0, 0.0, 0.0], "structure": {"cell_A": [[5.828, 0.0, 0.0], [0.0, 13.219, 0.0], [0.0, 0.0, 38.4]], "symbols": "O Cr O O Cr O O Cr O O Cr O O Cr O O Cr O O Cr O O Cr O O Cr O O Cr O O Cr O O Cr O O Cr O O Cr O O Cr O O Cr O O Cr O O Cr O O Cr O O Cr O O Cr O O Cr O O Cr O O Cr O O Cr O O Cr O O Cr O O Cr O O Cr O O Cr O O Cr O O Cr O O Cr O O Cr O O Cr O O Cr O Si Si Pt Pt Pt Pt Si Si Si Si Pt Pt Pt Pt Si Si Si Si Pt Pt Pt Pt Si Si Si Si Pt Pt Pt Pt Si Si Si Si Pt Pt Pt Pt Si Si Si Si Pt Pt Pt Pt Si Si Si Si Pt Pt Pt Pt Si Si Si Si Pt Pt Pt Pt Si Si", "substrate_atoms": 108, "positions_from_the_learned_potential_A": [[0.0, 1.33, 6.57], [1.46, 2.2, 7.44], [0.0, 3.07, 8.31], [1.46, 0.87, 8.78], [0.0, 0.0, 9.65], [1.46, 3.54, 10.52], [0.0, 1.33, 10.98], [1.46, 2.2, 11.85], [0.0, 3.07, 12.72], [1.46, 0.87, 13.18], [0.0, 0.0, 14.05], [1.46, 3.54, 14.92], [0.0, 1.33, 15.39], [1.46, 2.2, 16.26], [0.0, 3.07, 17.12], [1.46, 0.87, 17.59], [0.0, 0.0, 18.46], [1.46, 3.54, 19.33], [0.0, 5.74, 6.57], [1.46, 6.61, 7.44], [0.0, 7.48, 8.31], [1.46, 5.28, 8.78], [0.0, 4.41, 9.65], [1.46, 7.94, 10.52], [0.0, 5.74, 10.98], [1.46, 6.61, 11.85], [0.0, 7.48, 12.72], [1.46, 5.28, 13.18], [0.0, 4.41, 14.05], [1.46, 7.94, 14.92], [0.0, 5.74, 15.39], [1.46, 6.61, 16.26], [0.0, 7.48, 17.12], [1.46, 5.28, 17.59], [0.0, 4.41, 18.46], [1.46, 7.94, 19.33], [0.0, 10.15, 6.57], [1.46, 11.02, 7.44], [0.0, 11.89, 8.31], [1.46, 9.68, 8.78], [0.0, 8.81, 9.65], [1.46, 12.35, 10.52], [0.0, 10.15, 10.98], [1.46, 11.02, 11.85], [0.0, 11.89, 12.72], [1.46, 9.68, 13.18], [0.0, 8.81, 14.05], [1.46, 12.35, 14.92], [0.0, 10.15, 15.39], [1.46, 11.02, 16.26], [0.0, 11.89, 17.12], [1.46, 9.68, 17.59], [0.0, 8.81, 18.46], [1.46, 12.35, 19.33], [2.91, 1.33, 6.57], [4.37, 2.2, 7.44], [2.91, 3.07, 8.31], [4.37, 0.87, 8.78], [2.91, 0.0, 9.65], [4.37, 3.54, 10.52], [2.91, 1.33, 10.98], [4.37, 2.2, 11.85], [2.91, 3.07, 12.72], [4.37, 0.87, 13.18], [2.91, 0.0, 14.05], [4.37, 3.54, 14.92], [2.91, 1.33, 15.39], [4.37, 2.2, 16.26], [2.91, 3.07, 17.12], [4.37, 0.87, 17.59], [2.91, 0.0, 18.46], [4.37, 3.54, 19.33], [2.91, 5.74, 6.57], [4.37, 6.61, 7.44], [2.91, 7.48, 8.31], [4.37, 5.28, 8.78], [2.91, 4.41, 9.65], [4.37, 7.94, 10.52], [2.91, 5.74, 10.98], [4.37, 6.61, 11.85], [2.91, 7.48, 12.72], [4.37, 5.28, 13.18], [2.91, 4.41, 14.05], [4.37, 7.94, 14.92], [2.91, 5.74, 15.39], [4.37, 6.61, 16.26], [2.91, 7.48, 17.12], [4.37, 5.28, 17.59], [2.91, 4.41, 18.46], [4.37, 7.94, 19.33], [2.91, 10.15, 6.57], [4.37, 11.02, 7.44], [2.91, 11.89, 8.31], [4.37, 9.68, 8.78], [2.91, 8.81, 9.65], [4.37, 12.35, 10.52], [2.91, 10.15, 10.98], [4.37, 11.02, 11.85], [2.91, 11.89, 12.72], [4.37, 9.68, 13.18], [2.91, 8.81, 14.05], [4.37, 12.35, 14.92], [2.91, 10.15, 15.39], [4.37, 11.02, 16.26], [2.91, 11.89, 17.12], [4.37, 9.68, 17.59], [2.91, 8.81, 18.46], [4.37, 12.35, 19.33], [1.67, 11.51, 31.83], [0.77, 1.59, 31.82], [5.59, 10.19, 31.05], [2.68, 0.28, 31.04], [5.65, 12.91, 30.73], [2.62, 9.61, 30.72], [3.74, 11.57, 30.0], [4.53, 1.66, 30.0], [1.63, 13.16, 28.93], [0.82, 9.85, 28.93], [5.61, 11.82, 28.07], [2.67, 1.91, 28.07], [5.54, 1.37, 27.73], [2.73, 11.29, 27.72], [3.7, 0.06, 26.83], [4.59, 9.97, 26.84], [1.64, 1.71, 25.87], [0.82, 11.6, 25.91], [5.62, 0.35, 25.02], [2.66, 10.26, 25.05], [5.64, 9.72, 24.72], [2.66, 13.04, 24.7], [3.76, 1.76, 23.79], [4.5, 11.69, 23.93], [1.62, 9.95, 22.81], [0.84, 13.22, 22.77], [5.49, 8.6, 22.1], [2.74, 11.91, 22.12], [5.55, 11.27, 21.89], [2.77, 1.39, 21.62], [3.57, 10.04, 20.83], [4.54, 13.16, 20.86], [1.67, 4.9, 31.83], [0.77, 8.2, 31.82], [5.59, 3.58, 31.05], [2.68, 6.89, 31.04], [5.65, 6.3, 30.73], [2.62, 3.0, 30.72], [3.74, 4.96, 30.0], [4.53, 8.27, 30.0], [1.63, 6.55, 28.93], [0.82, 3.24, 28.93], [5.61, 5.21, 28.07], [2.67, 8.52, 28.07], [5.54, 7.98, 27.73], [2.73, 4.68, 27.72], [3.7, 6.67, 26.83], [4.59, 3.36, 26.84], [1.66, 8.24, 25.88], [0.82, 4.95, 25.87], [5.63, 6.93, 25.03], [2.65, 3.66, 24.93], [5.58, 3.09, 24.66], [2.71, 6.41, 24.6], [3.78, 8.41, 23.88], [4.56, 5.07, 23.74], [1.69, 3.37, 22.63], [0.85, 6.66, 22.76], [5.64, 1.96, 21.94], [2.87, 5.31, 21.75], [5.77, 4.8, 21.65], [2.64, 8.02, 21.88], [3.9, 3.34, 20.93], [4.55, 6.89, 20.73]], "relaxed_positions_A": [[0.0, 1.33, 6.57], [1.46, 2.2, 7.44], [0.0, 3.07, 8.31], [1.46, 0.87, 8.78], [0.0, 0.0, 9.65], [1.46, 3.54, 10.52], [0.0, 1.33, 10.98], [1.46, 2.2, 11.85], [0.0, 3.07, 12.72], [1.46, 0.87, 13.18], [-0.01, -0.03, 14.05], [1.45, 3.57, 14.88], [-0.02, 1.36, 15.34], [1.45, 2.24, 16.1], [-0.01, 3.07, 17.12], [1.49, 0.9, 17.42], [0.09, 0.06, 18.3], [1.3, 3.93, 19.48], [0.0, 5.74, 6.57], [1.46, 6.61, 7.44], [0.0, 7.48, 8.31], [1.46, 5.28, 8.78], [0.0, 4.41, 9.65], [1.46, 7.94, 10.52], [0.0, 5.74, 10.98], [1.46, 6.61, 11.85], [0.0, 7.48, 12.72], [1.46, 5.28, 13.18], [-0.01, 4.42, 14.02], [1.46, 7.94, 14.89], [-0.02, 5.74, 15.38], [1.45, 6.64, 16.16], [0.01, 7.5, 17.09], [1.35, 5.35, 17.57], [-0.04, 4.34, 18.31], [1.43, 8.07, 19.49], [0.0, 10.15, 6.57], [1.46, 11.02, 7.44], [0.0, 11.89, 8.31], [1.46, 9.68, 8.78], [0.0, 8.81, 9.65], [1.46, 12.35, 10.52], [0.0, 10.15, 10.98], [1.46, 11.02, 11.85], [0.0, 11.89, 12.72], [1.46, 9.68, 13.18], [-0.0, 8.81, 14.04], [1.47, 12.34, 14.95], [0.02, 10.11, 15.46], [1.49, 11.0, 16.26], [0.03, 11.88, 17.24], [1.5, 9.72, 17.75], [0.11, 8.64, 18.4], [1.48, 12.99, 19.48], [2.91, 1.33, 6.57], [4.37, 2.2, 7.44], [2.91, 3.07, 8.31], [4.37, 0.87, 8.78], [2.91, 0.0, 9.65], [4.37, 3.54, 10.52], [2.91, 1.33, 10.98], [4.37, 2.2, 11.85], [2.91, 3.07, 12.72], [4.37, 0.87, 13.18], [2.92, -0.03, 14.04], [4.37, 3.56, 14.9], [2.92, 1.36, 15.33], [4.35, 2.21, 16.18], [2.87, 3.11, 17.08], [4.38, 0.95, 17.61], [2.88, 0.05, 18.31], [4.1, 3.49, 19.45], [2.91, 5.74, 6.57], [4.37, 6.61, 7.44], [2.91, 7.48, 8.31], [4.37, 5.28, 8.78], [2.91, 4.41, 9.65], [4.37, 7.94, 10.52], [2.91, 5.74, 10.98], [4.37, 6.61, 11.85], [2.91, 7.48, 12.72], [4.37, 5.28, 13.18], [2.92, 4.41, 14.01], [4.37, 7.94, 14.91], [2.91, 5.73, 15.4], [4.34, 6.61, 16.24], [2.9, 7.48, 17.14], [4.32, 5.31, 17.76], [2.74, 4.37, 18.31], [4.48, 7.58, 19.45], [2.91, 10.15, 6.57], [4.37, 11.02, 7.44], [2.91, 11.89, 8.31], [4.37, 9.68, 8.78], [2.91, 8.81, 9.65], [4.37, 12.35, 10.52], [2.91, 10.15, 10.98], [4.37, 11.02, 11.85], [2.91, 11.89, 12.72], [4.37, 9.68, 13.18], [2.92, 8.81, 14.04], [4.38, 12.33, 14.96], [2.94, 10.1, 15.47], [4.4, 10.95, 16.33], [2.94, 11.86, 17.27], [4.46, 9.68, 17.89], [2.91, 8.7, 18.5], [4.46, 12.91, 19.62], [1.61, 11.65, 32.1], [0.71, 1.74, 32.1], [5.53, 10.34, 31.32], [2.62, 0.43, 31.32], [5.59, 13.06, 31.0], [2.56, 9.75, 31.0], [3.69, 11.72, 30.28], [4.47, 1.81, 30.28], [1.57, 13.31, 29.21], [0.76, 10.0, 29.21], [5.55, 11.97, 28.35], [2.61, 2.06, 28.34], [5.49, 1.52, 28.01], [2.67, 11.44, 28.0], [3.64, 0.21, 27.11], [4.53, 10.12, 27.11], [1.57, 1.88, 26.13], [0.76, 11.77, 26.16], [5.58, 0.51, 25.18], [2.59, 10.41, 25.25], [5.57, 9.87, 25.02], [2.61, 13.2, 25.0], [3.71, 1.91, 24.08], [4.44, 11.81, 24.17], [1.58, 10.07, 22.98], [0.79, 13.38, 22.91], [5.44, 8.75, 22.37], [2.72, 12.04, 22.36], [5.52, 11.41, 22.13], [2.66, 1.53, 21.99], [3.63, 10.15, 21.02], [4.47, 13.32, 21.18], [1.61, 5.04, 32.1], [0.71, 8.35, 32.1], [5.53, 3.73, 31.32], [2.62, 7.04, 31.32], [5.59, 6.45, 31.0], [2.56, 3.14, 31.0], [3.69, 5.11, 30.28], [4.47, 8.42, 30.28], [1.57, 6.7, 29.21], [0.76, 3.39, 29.21], [5.55, 5.36, 28.35], [2.61, 8.67, 28.34], [5.49, 8.13, 28.01], [2.67, 4.83, 28.0], [3.64, 6.82, 27.11], [4.53, 3.51, 27.11], [1.58, 8.42, 26.14], [0.76, 5.16, 26.11], [5.64, 7.08, 25.04], [2.56, 3.81, 25.1], [5.51, 3.27, 24.97], [2.68, 6.56, 24.97], [3.72, 8.53, 24.11], [4.47, 5.19, 23.98], [1.6, 3.51, 22.8], [0.84, 6.77, 22.8], [5.47, 2.13, 22.26], [2.83, 5.44, 22.1], [5.61, 4.88, 21.88], [2.64, 8.16, 22.06], [3.8, 3.46, 21.04], [4.52, 7.01, 20.97]], "largest_force_eV_per_A": 0.052}, "run_times": ["structure search with the learned potential PET-MAD and D3 (172 atoms): 179 s on 16 vCPUs (AMD EPYC).", "r²SCAN+rVV10 relaxation of a slab in our DFT code, 4 runs (64 to 172 atoms): 273 to 3,844 s each on 16 vCPUs (Intel Xeon).", "r²SCAN+rVV10 single point of a slab in our DFT code, 2 runs (108 to 172 atoms): 87 to 822 s each on 60 vCPUs (Intel Xeon).", "r²SCAN+rVV10 single point of a slab in our DFT code (64 atoms): 79 s on 16 vCPUs (Intel Xeon)."]}